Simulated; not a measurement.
{"formula": "ZrCoSi", "space_group": "P4/nmm", "property": "magnetic moments under pressure", "method": {"name": "r²SCAN, from cells of slightly less and more volume with the shape and atoms relaxed, at 0 K", "program": "dft", "known_error": "In our tests of r²SCAN on three strongly magnetic metals, the net moment's fall with pressure was within 12% of the measured one in two of them, but three times too small in YFe₂, and in 29 crystals whose d ln m/d ln V was 1 or more, another meta-GGA found no magnetic order in half, and typically differed by a factor of two in the rest."}, "notes": ["The remaining notes are on the crystal's structure and ground state.", "r²SCAN puts the magnetic metals Cr, Fe and Co too low in energy beside many of their compounds, so one that has been made can seem unstable, most of all where that element is among its competing phases."], "caution": "The crystal's structure or ground state is in some doubt; see the notes after the results.", "structure": {"origin_choice": 2, "cell": {"a": 3.743, "c": 6.398}, "sites": [["Zr", "2c", 0.25, 0.25, 0.3294], ["Co", "2a", 0.75, 0.25, 0], ["Si", "2c", 0.25, 0.25, 0.7858]], "relaxed_in": "r²SCAN", "starting_structure": "a calculated one from the Alexandria database"}, "values": {"log_moment_slope_with_log_volume": null, "hydrostatic_bulk_modulus_GPa": 148}, "ground_state": {"method": "r²SCAN", "program": "dft", "energy_above_hull_meV_per_atom": 14, "magnetic_order": "antiferromagnetic", "kind_of_order_is_decided_in_this_method": false}, "notes_on_the_results": {"notes": ["With 2% less and more volume (steps of 0.02 in ln V), and the shape and atoms relaxed, in the same magnetic order, the pressure changes by +3.15 and −2.79 GPa, which is a bulk modulus of 148 GPa. Each 1% of volume changes a by 0.35% and c by 0.30%.", "The moments are lost when squeezed, so no slope is given. From the squeezed cell to the stretched one, the integral of the spin density's size is 0.000, 0.179 and 0.263 μB per atom.", "The remaining notes are on the crystal's structure and ground state.", "The crystal lies 14 meV per atom above another structure of this formula, one from the Materials Project in space group Pnma.", "The magnetic order is undecided, since the lowest states are too close to rank with confidence. DFT often gives a metal weak moments that the real one lacks, so this one's may not be real."]}, "run_times": {"this_property": ["r²SCAN relaxation in a fixed cell, 9 runs (12 atoms, 484 k-points, spin-polarised): from 12 s (1 step) to 80 s (4 steps) on 16 vCPUs, summing to 6.7 min."]}}